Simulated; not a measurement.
{"formula": "C6I2F4", "space_group": "P2_1/c", "property": "spin–orbit splittings at the band edges", "method": {"name": "r²SCAN with spin–orbit coupling", "program": "dft", "known_error": "In our tests on 11 semiconductors with no atom heavier than tellurium, r²SCAN's split-off energies were typically 5% under the measured ones (in Carrier and Wei, arXiv:cond-mat/0403409), while its gaps are usually too narrow, and its spin splittings have had only one test against measurement (Sakano et al., arXiv:1205.3005)."}, "notes": ["The bands, and so the gap, were made self-consistent with spin–orbit coupling, with no atom moved.", "The crystal has an inversion, which with time reversal keeps every level twofold, so no band's spins are split.", "The remaining notes are on the crystal's structure and ground state.", "In a crystal of molecules, the gap in r²SCAN+rVV10 was typically 35 to 45% narrower than by G₀W₀ in our tests."], "values": {"r²SCAN_gap_without_the_coupling_eV": 3.24, "r²SCAN_gap_with_the_coupling_eV": 3.2, "valence_top_at": "Γ", "conduction_bottom_at": "Γ", "valence_spin_splitting_meV": 0, "valence_spin_splitting_coefficient_α_eV_Å": 0, "conduction_spin_splitting_meV": 0, "conduction_spin_splitting_coefficient_α_eV_Å": 0}, "structure": {"cell": {"a": 6.123, "b": 11.517, "c": 5.654, "beta": 95}, "sites": [["C", "4e", 0.08, 0.1013, 0.1056], ["C", "4e", 0.1156, 0.5555, 0.3282], ["C", "4e", 0.1937, 0.0465, 0.9358], ["I", "4e", 0.2818, 0.6359, 0.069], ["F", "4e", 0.1638, 0.1979, 0.2063], ["F", "4e", 0.3801, 0.0942, 0.877]], "relaxed_in": "r²SCAN+rVV10", "starting_structure": "a measured one from the Crystallography Open Database"}, "ground_state": {"method": "r²SCAN+rVV10", "program": "dft", "energy_above_hull_meV_per_atom": 348, "magnetic_order": "none"}, "notes_on_the_results": {"notes": ["Without the coupling, neither edge is a threefold level that lies clear of the other bands, so no split-off energy is given."]}, "run_times": {"this_property": ["r²SCAN single point (24 atoms, 24 k-points): 19 s on 4 vCPUs (Intel Xeon).", "r²SCAN single point (24 atoms, 108 k-points): 9 s on 16 vCPUs (AMD EPYC).", "r²SCAN single point with band energies (24 atoms, 24 k-points, bands at 76 k-points): 12 s on 16 vCPUs (AMD EPYC).", "r²SCAN single point with band energies (24 atoms, 24 k-points, bands at 5 k-points): 11 s on 4 vCPUs (AMD EPYC).", "r²SCAN+SOC single point with band energies (24 atoms, 24 k-points, with a search for the band edges over many further k-points): 22 s on 16 vCPUs (Intel Xeon).", "Together these used 13 vCPU-minutes."]}}